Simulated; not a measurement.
{"defect": "a vacancy of O", "place": "2.5 Å into the amorphous Al₂SiO₅ from interface 2, the N face, (000-1), of GaN under Al₂SiO₅", "stack": "Al₂SiO₅ on GaN(0001)", "series": ["the O vacancy in a stack of Al₂SiO₅ on GaN(0001), by its depth at interface 2, the N face, (000-1), of GaN under Al₂SiO₅"], "model": "The clean cell has 275 atoms and is 11.5 × 11.5 Å in the plane. It repeats 13 Å of GaN and 11 Å of amorphous Al₂SiO₅, with no vacuum. The cell is a periodic stack of 13 Å of GaN(0001), at its own r²SCAN lattice in the plane, and 11 Å of amorphous Al₂SiO₅, of about 2.8 g/cm³. The channel's two faces have 14 Ga–O, 7 N–Al, 5 N–Si, 3 N–H and 1 Ga–H bonds. The film has just enough oxygen to close every shell. The learned potentials NEP89 and PET-MAD melted the film and cooled it over about 110 ps, with restraints that kept the faces' chosen bonds, the layers and a small dipole, and kept it from crystallising. It was chosen from several such quenches for a clean gap and a weak field in the channel, in r²SCAN. r²SCAN made and undid 12 defects in it, to let it settle, and relaxed its atoms and its period. A real interface has many local structures, and this is only one model.", "method": "Plane-wave PAW DFT in our DFT code, with waves that fade out about a cutoff of 510 eV and end at 561, the one k-point (¼, ¼, ¼) and 0.01 eV of Gaussian smearing. The meta-GGA r²SCAN and the screened hybrid HSE06 each relaxed all the atoms, at a fixed lattice. The learned potential PET-MAD, which knows no charge, relaxed 54 starts near this site and proposed 8 forms. Rough neutral single points, and then the relaxed states' orbitals, suggested which charges could be stable with the Fermi level between about -0.9 and 4.8 eV on HSE06's scale below. No charge past ±4 was tried, nor past ±2 in a cell that differs from the clean one only by an O atom or an added H. r²SCAN relaxed the likeliest forms, and some that were built by rule, with the charge +2, +1 or 0. In each charge that it held, it also relaxed any new form among the lowest two that another learned potential found from those forms and 32 or more distortions. That search had two rounds, whose starts and forms are counted together, repeats included. The second had more and other distortions, and handed up to twice as many forms to r²SCAN. HSE06 relaxed the lowest of them and further starts, with the charge +2, +1 or 0. Each charge's lowest state was then solved again, in every functional, with a free spin and a search for lower electronic states. A charge counts only if it stays at the defect. Its periodic images are removed by this study's own solution of Komsa and Pasquarello's model, with a Gaussian charge and a fitted dipole between layers of calculated permittivity, lined up at the far atoms. As a check, HSE06 relaxed each state again in a cell of twice the area, without that search. A layer's band edges are calculated apart, in the same functional on a k-mesh, and lined up by the potential at its inner atoms. They are the bulk material's, and lack a thin layer's confinement, though a monolayer's are those of the lone sheet. A crystal's have r²SCAN's shift from spin–orbit coupling, which nothing else has, and a glass's lie in the tails of its bands. No energy has vibrations or temperature.", "known_errors": "Against 10 measured levels of dangling bonds at Si and SiC under SiO₂, HSE06 was 0.58 eV off on average (28% of the gap). That failed our check, as it did no better between like cases than predicting no change. On Si its +1/0 levels were on average 0.31 eV too low (28%), and its 0/−1 levels 0.13 eV too high (12%). On SiC those of a C adatom over a second-layer C, which may not be the measured centre, were 2.01 eV too high (62%). On the hollow site, which was tried afterwards, its +1/0 level was 0.43 eV too low (13%), and its 0/−1 level 0.92 eV too high (28%). Against 46 measured levels of main-group defects in bulk crystals, placed in the middle of such stacks' channels, HSE06 gave a value for 43, and was 0.13 eV off on average (7% of the gap). That missed our marks, but beat predicting no change between like cases. Against 24 measured levels of transition metals placed likewise, HSE06 was 0.18 eV off on average (13% of the gap). That passed our check. Against 9 measured levels in insulators, which are less surely assigned, HSE06 gave a value for 7, and was 0.54 eV off on average (8% of the insulator's calculated gap), mostly too low. That missed our marks, but beat predicting no change between like cases. Against 36 measured valence offsets at insulators, HSE06 was 0.73 eV off on average (36% of their size), mostly too low. That missed our marks, but beat predicting no change between like cases. HSE06's isotropic hyperfine couplings were a median of 22% from 9 measured ones. That missed our marks, but beat predicting no change between like cases. A 4×4 k-mesh moved r²SCAN's formation energies of seven defects by up to 0.03 eV (about 1%) in a stack on Si that is 12 Å wide, and a Si vacancy's by 0.18 eV (about 5%) in one of 11 Å. The search for forms had one round unless the method says two, and it can miss a lower one, above all in a glass. After one round, a harder search put some charge over 0.1 eV lower in r²SCAN in 18 of 70 random defects, by 0.55 eV on average (19% of those formation energies) and up to 1.3. After two, a third round did so in 8 of 50 others, by 0.47 eV on average (23% of those formation energies) and up to 1.0. A state with fewer than two unpaired electrons had our DFT code's light search for lower electronic states, and its standard one lowered none of 180 such states. In 139 defects, VASP's r²SCAN levels on the same structures differed by 0.02 eV on average (0.8% of the first layer's HSE06 gap).", "notes": ["In r²SCAN charge +2 lies 0.72 eV lower, by its relaxation alone, once the defect has moved to a site nearby, which isn't counted here.", "A cell of twice the area moves HSE06's energy of charge 0 by -0.18 eV, so the values aren't converged to better than that.", "In a cell of twice the area, charge +2 and +1 relaxed to other bonds, which is part of its change there.", "No vacancy was annealed. An ionic glass can close up around an ionised one, so charge +2 may reach lower forms, which would raise its levels. In two bulk cells of amorphous IGZO, anneals gained 0.5 to 0.9 eV, though much of that may have been the glass's own ageing.", "The defect may have further levels in its own layer's wider gap, since a charge whose orbital lies in the bands of GaN can't be kept on it here."], "conventions": "Edges, levels and orbitals count from each functional's own valence edge of GaN, where that layer comes nearest to the defect. A formation energy has the Fermi level there, and exchanges atoms with O₂ molecules. Atoms keep their numbers in the clean stack. The near atoms' places count from the defect's centre, with z across the layers. Each is at its periodic image nearest that, so a bond may cross the cell's edge. An IAO charge is an atom's charge in our DFT code's intrinsic atomic orbitals. A distortion includes any shift of whole layers against each other, which so small a cell can exaggerate.", "the_site_in_the_clean_stack_in_HSE06": {"atoms": [{"atom": "O180", "bonds_angstrom": ["Si 1.605", "Al 1.681"], "bond_angles_degrees": [154.1], "iao_charge": -0.92}], "distances_between_its_neighbours_angstrom": [3.2]}, "band_edges_eV": {"HSE06": {"GaN": {"valence": 0.0, "conduction": 3.21}, "amorphous Al₂SiO₅": {"valence": -0.91, "conduction": 4.8}}, "HISS": {"GaN": {"valence": 0.0, "conduction": 4.06}, "amorphous Al₂SiO₅": {"valence": -1.16, "conduction": 5.6}}, "TASK": {"GaN": {"valence": 0.0, "conduction": 3.11}, "amorphous Al₂SiO₅": {"valence": -0.73, "conduction": 5.79}}, "r²SCAN": {"GaN": {"valence": 0.0, "conduction": 2.36}, "amorphous Al₂SiO₅": {"valence": -0.67, "conduction": 3.95}}, "G₀W₀ from HSE06, in the bulk crystal, on HSE06's scale, with no like correction to the defect's levels": {"known_error": "G₀W₀'s edges aren't shown to be better than the hybrids'. It has no vertex terms or vibrations, its gap of Si is 1.41 eV, or 26% over the 1.12 measured at room temperature, and a start from r²SCAN made seven crystals' gaps 6 to 15% narrower.", "GaN": {"valence": -0.8, "conduction": 3.11}}}, "lowest held charges as the Fermi level rises through the gap of GaN": {"HSE06": ["+2", "0"], "HISS": ["+2", "0"], "TASK": ["+2", "0"], "r²SCAN": ["+2", "0"]}, "charge_transition_levels": [{"charges": "+2/+1", "eV": {"HSE06": 2.39, "HISS": 2.82, "TASK": 2.05, "r²SCAN": 1.71}, "against GaN": {"in the gap": ["HSE06", "HISS", "TASK", "r²SCAN"]}, "in_HSE06": {"both_charges_can_be_the_lowest": false, "mass_weighted_distortion_angstrom_root_u": 4.1, "note": "The two charges differ in their bonds, so the distortion and any relaxation energy include that rebonding, which may have a barrier.", "from the edges of GaN, eV": {"over_valence": 2.39, "under_conduction": 0.82}, "from the edges of amorphous Al₂SiO₅, eV": {"over_valence": 3.3, "under_conduction": 2.41}, "at the fixed atoms of charge +1": {"vertical_level_eV": 0.24, "relaxation_energy_eV": 2.16}, "eV in a cell of twice the area": 2.44}}, {"charges": "+2/0", "eV": {"HSE06": 2.22, "HISS": 2.61, "TASK": 1.92, "r²SCAN": 1.63}, "against GaN": {"in the gap": ["HSE06", "HISS", "TASK", "r²SCAN"]}, "in_HSE06": {"both_charges_can_be_the_lowest": true, "mass_weighted_distortion_angstrom_root_u": 10.5, "note": "The two charges differ in their bonds, so the distortion and any relaxation energy include that rebonding, which may have a barrier.", "from the edges of GaN, eV": {"over_valence": 2.22, "under_conduction": 0.99}, "from the edges of amorphous Al₂SiO₅, eV": {"over_valence": 3.13, "under_conduction": 2.58}, "eV in a cell of twice the area": 2.14}}, {"charges": "+1/0", "eV": {"HSE06": 2.05, "HISS": 2.41, "TASK": 1.79, "r²SCAN": 1.55}, "against GaN": {"in the gap": ["HSE06", "HISS", "TASK", "r²SCAN"]}, "in_HSE06": {"both_charges_can_be_the_lowest": false, "mass_weighted_distortion_angstrom_root_u": 8.4, "note": "The two charges differ in their bonds, so the distortion and any relaxation energy include that rebonding, which may have a barrier.", "from the edges of GaN, eV": {"over_valence": 2.05, "under_conduction": 1.16}, "from the edges of amorphous Al₂SiO₅, eV": {"over_valence": 2.96, "under_conduction": 2.75}, "at the fixed atoms of charge +1": {"vertical_level_eV": 3.69, "relaxation_energy_eV": 1.64}, "at the fixed atoms of charge 0": {"vertical_level_eV": 0.24, "relaxation_energy_eV": 1.82}, "eV in a cell of twice the area": 1.85}}], "U = E(q+1) + E(q−1) − 2E(q), in eV, by q": {"+1": {"HSE06": -0.34, "HISS": -0.41, "TASK": -0.26, "r²SCAN": -0.16}}, "charge_states": [{"charge": "+2", "formation_energy_eV": {"HSE06": 0.54, "HISS": 0.34, "r²SCAN": 2.03}, "in_HSE06": {"net_spin_moment_mu_B": 0, "atoms": [{"atom": "Si269", "bonds_angstrom": {"O210": 1.626, "O273": 1.645, "O239": 1.699, "N4": 1.707}, "bond_angles_degrees": [89.7, 100.2, 106.1, 107.6, 118.6, 134.4], "iao_charge": 1.69, "iao_charge_in_the_clean_stack": 1.7}, {"atom": "Al176", "bonds_angstrom": {"O187": 1.712, "O236": 1.774, "O204": 1.869, "O241": 1.873}, "bond_angles_degrees": [80.5, 92.5, 96.9, 111.8, 121.4, 149.9], "iao_charge": 1.43, "iao_charge_in_the_clean_stack": 1.39}, {"atom": "O154", "bonds_angstrom": {"Si238": 1.581, "Ga139": 1.831}, "bond_angles_degrees": [156.1], "iao_charge": -0.86, "iao_charge_in_the_clean_stack": -0.85}, {"atom": "Al235", "bonds_angstrom": {"O157": 1.711, "O153": 1.801, "O203": 1.817, "O185": 1.864}, "bond_angles_degrees": [92.4, 103.7, 106.0, 107.9, 116.8, 125.7], "iao_charge": 1.34, "iao_charge_in_the_clean_stack": 1.32}, {"atom": "Al174", "bonds_angstrom": {"O270": 1.664, "O266": 1.805, "O250": 1.847, "O171": 1.895}, "bond_angles_degrees": [83.8, 93.7, 105.3, 119.6, 123.2, 126.6], "iao_charge": 1.4, "iao_charge_in_the_clean_stack": 1.35}, {"atom": "O211", "bonds_angstrom": {"Si215": 1.613, "Al261": 1.75}, "bond_angles_degrees": [113.3], "iao_charge": -0.91, "iao_charge_in_the_clean_stack": -0.88}, {"atom": "O218", "bonds_angstrom": {"Al261": 1.79, "Al178": 1.826, "Al246": 1.842}, "bond_angles_degrees": [93.6, 116.1, 131.2], "iao_charge": -0.92, "iao_charge_in_the_clean_stack": -0.92}, {"atom": "Al231", "bonds_angstrom": {"O237": 1.877, "O207": 1.885, "O210": 1.941, "O256": 1.986, "N13": 2.034}, "iao_charge": 1.28, "iao_charge_in_the_clean_stack": 1.28}], "distances_across_the_defect_angstrom": {"Si269–Al176": 3.37}, "new_bonds_angstrom": {"Al176–O204": 1.87, "Al176–O236": 1.77, "Al181–O200": 2.04, "O196–Al243": 2.24, "O198–Al246": 2.23, "O217–Al271": 2.03, "O218–Al261": 1.79, "Al231–O256": 1.99}, "broken_bonds_angstrom": {"O154–Al235": 2.54, "Al174–O211": 3.17, "Al176–O218": 3.45, "Al231–O239": 2.36, "O250–Al261": 3.25, "O254–Al271": 3.32}, "largest_move_of_a_host_atom_angstrom": {"within 5 Å": 1.25, "beyond": 0.91}, "localised_orbitals": [{"eV": 3.96, "spin": "both", "filling": 0.0, "share_on_the_near_atoms": 0.48, "largest_shares": {"Al176": 0.19, "O241": 0.05, "O204": 0.04, "O239": 0.04}}], "included_correction_for_periodic_images_eV": 0.5, "near_atoms_angstrom": {"Al176": [0.93, 1.19, -0.87], "O239": [-1.31, -0.5, 1.3], "Si269": [0.29, -0.72, 1.83], "O204": [0.57, 1.82, 0.85], "O273": [1.76, -0.22, 1.28], "O241": [1.54, -0.17, -2.01], "O210": [0.26, -2.23, 1.24], "O187": [-0.02, 2.35, -1.71], "O218": [-0.95, -1.04, -2.72], "O236": [2.68, 1.4, -0.67], "O268": [-2.04, 1.94, 1.41], "Si262": [-2.59, 0.48, 1.81], "Si221": [-0.61, 2.66, 1.67], "Al220": [2.61, 1.49, 1.45], "O256": [-2.08, -2.7, -0.6], "Si209": [3.15, -0.04, -1.44], "Al231": [-1.58, -2.84, 1.32], "Al178": [0.76, -1.64, -3.01], "N4": [0.31, -0.5, 3.52], "Al261": [-1.57, -2.67, -2.32], "Al246": [-2.05, 0.02, -3.75], "O237": [-0.58, -4.42, 1.19], "N13": [-1.82, -2.76, 3.33], "O207": [-3.45, -3.08, 1.25], "O203": [-0.74, 0.67, -4.98], "O185": [0.94, -1.39, -4.89], "O211": [-3.12, -3.14, -2.98], "Si215": [-3.7, -2.08, -4.05], "Al235": [0.14, -0.34, -6.2], "Si238": [-1.61, 1.81, -5.82], "O171": [-4.67, 3.94, -1.68], "O250": [-2.96, 5.69, -2.17], "O157": [1.46, 0.18, -7.17], "O153": [-0.85, -1.47, -7.19], "O154": [-1.48, 1.28, -7.3], "Al174": [-4.59, 5.33, -2.96], "O270": [-4.25, 5.08, -4.57], "O266": [5.73, -5.45, -2.48], "Ga139": [-1.54, 1.37, -9.13]}}, "change of HSE06's formation energy in a cell of twice the area, eV": -0.02}, {"charge": "+1", "formation_energy_eV": {"HSE06": 2.94, "HISS": 3.16, "r²SCAN": 3.74}, "in_HSE06": {"net_spin_moment_mu_B": 1, "atoms": [{"atom": "Si269", "bonds_angstrom": {"O210": 1.634, "O273": 1.681, "N4": 1.789, "O239": 1.838}, "bond_angles_degrees": [84.4, 96.9, 97.9, 100.4, 111.9, 161.4], "iao_charge": 1.48, "iao_charge_in_the_clean_stack": 1.7}, {"atom": "Al176", "bonds_angstrom": {"O187": 1.767, "O236": 1.83, "O241": 1.972, "O204": 1.98}, "bond_angles_degrees": [76.8, 85.7, 93.5, 106.7, 109.0, 156.7], "iao_charge": 1.15, "iao_charge_in_the_clean_stack": 1.39}, {"atom": "O154", "bonds_angstrom": {"Si238": 1.58, "Ga139": 1.822}, "bond_angles_degrees": [158.4], "iao_charge": -0.86, "iao_charge_in_the_clean_stack": -0.85}, {"atom": "Al235", "bonds_angstrom": {"O157": 1.711, "O153": 1.803, "O203": 1.811, "O185": 1.849}, "bond_angles_degrees": [93.8, 105.1, 106.7, 107.5, 115.5, 125.2], "iao_charge": 1.34, "iao_charge_in_the_clean_stack": 1.32}, {"atom": "Al174", "bonds_angstrom": {"O270": 1.667, "O266": 1.807, "O250": 1.849, "O171": 1.886}, "bond_angles_degrees": [83.7, 93.0, 106.1, 117.8, 124.0, 128.1], "iao_charge": 1.4, "iao_charge_in_the_clean_stack": 1.35}, {"atom": "O211", "bonds_angstrom": {"Si215": 1.61, "Al261": 1.755}, "bond_angles_degrees": [113.9], "iao_charge": -0.91, "iao_charge_in_the_clean_stack": -0.88}, {"atom": "O218", "bonds_angstrom": {"Al261": 1.792, "Al178": 1.826, "Al246": 1.83}, "bond_angles_degrees": [94.4, 116.8, 132.4], "iao_charge": -0.92, "iao_charge_in_the_clean_stack": -0.92}, {"atom": "O250", "bonds_angstrom": {"Al253": 1.803, "Al232": 1.815, "Al174": 1.849}, "bond_angles_degrees": [93.8, 112.7, 126.6], "iao_charge": -0.91, "iao_charge_in_the_clean_stack": -0.87}], "distances_across_the_defect_angstrom": {"Si269–Al176": 2.88}, "new_bonds_angstrom": {"Al176–O204": 1.98, "Al176–O236": 1.83, "Al181–O200": 2.08, "O198–Al246": 2.26, "O217–Al271": 2.06, "O218–Al261": 1.79, "Al231–O256": 2.03}, "broken_bonds_angstrom": {"O154–Al235": 2.62, "Al174–O211": 3.13, "Al176–O218": 3.42, "O250–Al261": 3.23, "O254–Al271": 3.3}, "largest_move_of_a_host_atom_angstrom": {"within 5 Å": 1.19, "beyond": 0.86}, "hirshfeld_spins": {"Al176": 0.29, "Si269": 0.28, "O273": 0.09, "O204": 0.08}, "hyperfine_couplings_MHz": [{"atom": "Al176", "isotope": "Al-27", "isotropic": 528.0, "principal_values": [503.6, 504.0, 576.3]}, {"atom": "Si269", "isotope": "Si-29", "isotropic": -330.0, "principal_values": [-377.5, -307.4, -305.2]}, {"atom": "O273", "isotope": "O-17", "isotropic": -71.8, "principal_values": [-101.1, -57.7, -56.7]}, {"atom": "O239", "isotope": "O-17", "isotropic": -70.6, "principal_values": [-91.1, -60.6, -60.0]}], "localised_orbitals": [{"eV": 0.85, "spin": "up", "filling": 1.0, "share_on_the_near_atoms": 0.92, "largest_shares": {"Al176": 0.28, "Si269": 0.23, "O273": 0.1, "O204": 0.09}}, {"eV": 3.37, "spin": "down", "filling": 0.0, "share_on_the_near_atoms": 0.82, "largest_shares": {"Al176": 0.24, "Si269": 0.22, "O239": 0.08, "O204": 0.07}}], "included_correction_for_periodic_images_eV": 0.12, "near_atoms_angstrom": {"Al176": [0.83, 0.99, -0.72], "Si269": [0.29, -0.64, 1.6], "O239": [-1.53, -0.78, 1.36], "O204": [0.75, 1.94, 1.02], "O273": [1.9, -0.23, 1.35], "O210": [0.31, -2.21, 1.15], "O241": [1.57, -0.22, -2.08], "O187": [-0.01, 2.28, -1.58], "O268": [-1.85, 1.75, 1.38], "O236": [2.62, 1.37, -0.68], "O218": [-0.95, -1.1, -2.75], "Si262": [-2.61, 0.39, 1.82], "Si221": [-0.56, 2.66, 1.72], "Al220": [2.61, 1.5, 1.47], "N4": [0.29, -0.45, 3.38], "Al231": [-1.59, -2.74, 1.32], "Si209": [3.15, -0.03, -1.47], "Al178": [0.77, -1.67, -3.0], "Al261": [-1.58, -2.73, -2.35], "Al246": [-2.04, -0.01, -3.74], "O203": [-0.74, 0.65, -4.99], "O185": [0.95, -1.42, -4.89], "O211": [-3.13, -3.17, -3.03], "Al253": [-3.29, 4.62, -0.73], "Si215": [-3.73, -2.08, -4.06], "Al235": [0.16, -0.37, -6.19], "Si238": [-1.62, 1.8, -5.82], "O171": [-4.69, 3.95, -1.67], "Al232": [-1.55, 5.47, -3.32], "O250": [-2.94, 5.65, -2.16], "O157": [1.45, 0.17, -7.17], "O153": [-0.86, -1.47, -7.19], "O154": [-1.51, 1.3, -7.32], "Al174": [-4.58, 5.34, -2.95], "O270": [-4.27, 5.09, -4.57], "O266": [5.73, -5.45, -2.49], "Ga139": [-1.55, 1.38, -9.14]}}, "change of HSE06's formation energy in a cell of twice the area, eV": 0.02, "higher_forms_without_the_electronic_search": {"r²SCAN": [{"eV_higher": 0.11, "net_spin_moment_mu_B": 1, "new_bonds_angstrom": {"Al176–O204": 1.97, "Al176–O236": 1.87, "O218–Al261": 1.8, "Al231–O256": 2.01}, "broken_bonds_angstrom": {"Al174–O211": 3.07, "Al176–O218": 3.41, "O250–Al261": 3.14}}, {"eV_higher": 0.23, "net_spin_moment_mu_B": 1, "new_bonds_angstrom": {"O204–Si269": 1.88}}]}}, {"charge": "0", "formation_energy_eV": {"HSE06": 4.99, "HISS": 5.57, "r²SCAN": 5.28}, "in_HSE06": {"net_spin_moment_mu_B": 0, "atoms": [{"atom": "Si269", "bonds_angstrom": {"O210": 1.654, "O273": 1.72, "N4": 1.934, "O239": 2.051, "Al176": 2.509}, "iao_charge": 1.2, "iao_charge_in_the_clean_stack": 1.7}, {"atom": "Al176", "bonds_angstrom": {"O187": 1.795, "O236": 1.927, "O204": 2.028, "O241": 2.139, "Si269": 2.509}, "iao_charge": 0.99, "iao_charge_in_the_clean_stack": 1.39}, {"atom": "Al174", "bonds_angstrom": {"O270": 1.662, "O266": 1.807, "O250": 1.842, "O171": 1.877}, "bond_angles_degrees": [84.1, 89.2, 108.4, 115.6, 126.3, 129.3], "iao_charge": 1.39, "iao_charge_in_the_clean_stack": 1.35}, {"atom": "O211", "bonds_angstrom": {"Si215": 1.613, "Al261": 1.753}, "bond_angles_degrees": [117.7], "iao_charge": -0.92, "iao_charge_in_the_clean_stack": -0.88}, {"atom": "O218", "bonds_angstrom": {"Al246": 1.762, "Al261": 1.804, "Al178": 1.828}, "bond_angles_degrees": [94.4, 118.5, 125.9], "iao_charge": -0.93, "iao_charge_in_the_clean_stack": -0.92}, {"atom": "Al246", "bonds_angstrom": {"O226": 1.719, "O218": 1.762, "O203": 1.824, "O193": 1.849}, "bond_angles_degrees": [94.3, 96.0, 102.0, 108.0, 110.4, 143.9], "iao_charge": 1.37, "iao_charge_in_the_clean_stack": 1.35}, {"atom": "O260", "bonds_angstrom": {"Si215": 1.606, "Al243": 1.769}, "bond_angles_degrees": [135.7], "iao_charge": -0.9, "iao_charge_in_the_clean_stack": -0.86}, {"atom": "O250", "bonds_angstrom": {"Al253": 1.815, "Al232": 1.817, "Al174": 1.842}, "bond_angles_degrees": [93.9, 112.8, 126.9], "iao_charge": -0.91, "iao_charge_in_the_clean_stack": -0.87}], "distances_across_the_defect_angstrom": {"Si269–Al176": 2.51}, "new_bonds_angstrom": {"Al176–O204": 2.03, "Al176–O236": 1.93, "Al176–Si269": 2.51, "O218–Al261": 1.8, "Al231–O256": 2.07}, "broken_bonds_angstrom": {"Al174–O211": 3.15, "Al176–O218": 3.39, "Al246–O260": 2.53, "O250–Al261": 3.18}, "largest_move_of_a_host_atom_angstrom": {"within 5 Å": 1.22, "beyond": 0.55}, "localised_orbitals": [{"eV": 0.81, "spin": "both", "filling": 1.0, "share_on_the_near_atoms": 0.91, "largest_shares": {"Si269": 0.28, "Al176": 0.23, "O273": 0.11, "O204": 0.08}}], "included_correction_for_periodic_images_eV": -0.01, "near_atoms_angstrom": {"Al176": [0.73, 0.93, -0.59], "Si269": [0.3, -0.57, 1.37], "O239": [-1.72, -0.89, 1.32], "O273": [1.99, -0.27, 1.46], "O204": [0.86, 2.08, 1.08], "O210": [0.28, -2.21, 1.13], "O241": [1.57, -0.32, -2.11], "O187": [-0.04, 2.2, -1.59], "O268": [-1.77, 1.67, 1.36], "O236": [2.62, 1.32, -0.69], "O218": [-0.91, -1.17, -2.69], "Si262": [-2.64, 0.36, 1.78], "Si221": [-0.53, 2.65, 1.73], "N4": [0.26, -0.44, 3.3], "Al220": [2.61, 1.46, 1.56], "Si209": [3.08, -0.12, -1.47], "Al231": [-1.62, -2.73, 1.33], "Al178": [0.79, -1.78, -2.98], "O226": [-2.27, 1.17, -2.64], "Al261": [-1.59, -2.8, -2.37], "Al246": [-1.81, -0.07, -3.74], "O203": [-0.7, 0.67, -4.98], "O260": [-4.2, -0.69, -3.17], "O211": [-3.17, -3.12, -3.05], "Al243": [-5.29, -0.34, -1.82], "O193": [-2.45, -1.37, -4.87], "Al253": [-3.32, 4.55, -0.75], "Si215": [-3.81, -1.99, -4.02], "O171": [-4.77, 4.0, -1.69], "Al232": [-1.54, 5.45, -3.31], "O250": [-2.94, 5.62, -2.16], "Al174": [-4.57, 5.36, -2.97], "O270": [-4.32, 5.14, -4.6], "O266": [5.72, -5.47, -2.51]}}, "change of HSE06's formation energy in a cell of twice the area, eV": -0.18, "higher_forms_without_the_electronic_search": {"r²SCAN": [{"eV_higher": 0.23, "net_spin_moment_mu_B": 0, "new_bonds_angstrom": {"Al176–Si269": 2.63}}]}}], "agreement_of_the_functionals": {"formation_energies_of_one_sign": "3 of 3"}, "run_times": ["r²SCAN relaxation in our DFT code, 17 runs (274 to 275 atoms): 105 to 1,032 s each on 16 vCPUs (AMD EPYC, Intel Xeon, Intel Xeon 6975P-C).", "search of the defect's forms with the learned potential PET-MAD, 2 runs (274 atoms): 417 to 507 s each on 16 vCPUs (AMD EPYC).", "r²SCAN single point with a search for lower states in our DFT code, 7 runs (274 to 275 atoms): 134 to 508 s each on 16 vCPUs (AMD EPYC, AMD EPYC 9755, Intel Xeon).", "r²SCAN rough single points on the proposed forms in our DFT code, 2 runs (274 atoms): 120 to 277 s each on 16 vCPUs (AMD EPYC, Intel Xeon).", "relaxations with a learned potential, and not DFT, 6 runs (274 atoms): 7 to 15 s each on one shared H100.", "HSE06 relaxation in our DFT code, 3 runs (274 to 275 atoms): 426 to 1,121 s each on 16 vCPUs (AMD EPYC, Intel Xeon).", "HSE06 single point with a search for lower states in our DFT code (275 atoms): 43 s on one H200.", "HSE06 relaxation in our DFT code (274 atoms): 487 s on 32 vCPUs (AMD EPYC).", "HSE06 single point with a search for lower states in our DFT code, 6 runs (274 atoms): 831 to 2,376 s each on 32 vCPUs (AMD EPYC, Intel Xeon).", "HISS single point with a search for lower states in our DFT code, 3 runs (274 atoms): 790 to 1,488 s each on 32 vCPUs (AMD EPYC, AMD EPYC 9755).", "HISS single point with a search for lower states in our DFT code (275 atoms): 75 s on one H100.", "TASK single point with a search for lower states in our DFT code, 4 runs (274 to 275 atoms): 131 to 481 s each on 16 vCPUs (AMD EPYC, AMD EPYC 9755, Intel Xeon).", "HSE06 relaxation in our DFT code (550 atoms): 34 s on one H200.", "HSE06 relaxation in our DFT code, 3 runs (549 atoms): 52 to 100 s each on one H100."]}